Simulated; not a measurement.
{"material": "amorphous SiO₂/largely crystalline HfO₂ with an oxide layer of 75% In and 25% Ge", "family": "dipole layers between amorphous silica and largely crystalline hafnia", "design": {"dopant": "Ge", "codopant": "In", "share": 75}, "added_cations_1e14_per_cm2": {"Ge": 1.81, "In": 5.44}, "method": "Learned potentials made this structure. NEP89 quenched the two films, and PET-MAD relaxed them, and then, with every mass set to 25 u, melted the middle of the stack at 5000 K, held it at 3200 K for 4.5 ps, cooled it to 1400 K in 9 ps and then to 100 K, and relaxed it. r²SCAN at 500 eV (PAW, Γ point, dipole correction) then relaxed it for up to 12 steps, towards 0.12 eV/Å. Atoms tagged 0 stayed where the potentials put them, and those tagged 2 moved as one body. The undoped stacks' and crystalline oxides' values were calculated beforehand in the DFT code, with the same PAW files. A threshold shift is the vacuum step of a blank, which is the same stack with a layer of HfO₂, less this stack's.", "check_against_measurements": "This method missed its check: for six elements, differences between mean shifts were 0.32 V off, where 0.25 was allowed and predicting no change gives 0.44. That supports a large change's direction, and not its size. The other quantities are unchecked. No measured shift was compared for Ge. No measured shift was compared for In.", "limits": "There is no silicon channel, gate metal or fixed charge, and the layer was put at the interface by hand. The potentials have no explicit long-range electrostatics. PET-MAD's energies favour large dipoles more than r²SCAN's do, so it probably exaggerates differences between layers. The slab's free faces can set its gap. The melt's height is fixed by an assumed volume for each oxide, which the added thickness mostly repeats.", "note": "This is one small glass. Its step scatters from glass to glass by 0.6 to 1.2 V, depending on the layer, so only the mean of many is a prediction. A state's shares are as the DFT code divides it among the atoms, and another division would give other shares.", "zero_of_the_shifts": "The blank only adds HfO₂ to HfO₂, which should shift nothing, yet its vacuum step lies 0.26 ± 0.05 V from that of the stack with no layer, for an unknown cause. So the zero of these shifts is unsure by about that much, and those from the blank were mostly more negative than the measured ones. This layer's mean shift is negative from the blank and positive from the stack with no layer, so the calculation doesn't show which way it moves a threshold.", "threshold_shift_of_all_cells_V": {"mean": -0.143, "standard_error": 0.076, "cells": 127, "mean_from_the_stack_with_no_layer": 0.118}, "r2SCAN": {"vacuum_step_hafnia_less_silica_eV": -1.35, "slab_gap_eV": 3.363, "highest_filled_state_shares": {"Si": 0.01, "O": 0.95, "Hf": 0.02, "In": 0.01, "Ge": 0.0}, "lowest_empty_state_shares": {"Si": 0.02, "O": 0.55, "Hf": 0.06, "In": 0.33, "Ge": 0.03}, "threshold_shift_V": -0.343, "largest_force_left_eV_per_angstrom": 0.09, "dopants": {"Ge": {"effective_coordination_number": 4.04, "oxygen_bond_angstrom": 1.767, "share_of_its_oxygens_on_Si": 0.5, "share_of_its_oxygens_on_Hf": 0.62}, "In": {"effective_coordination_number": 4.48, "oxygen_bond_angstrom": 2.102, "share_of_its_oxygens_on_Si": 0.36, "share_of_its_oxygens_on_Hf": 0.68}}, "Si_O_Si_bridges": 40, "oxygens_on_one_Si": 16, "O_O_bonds": 0}, "structure_from_the_learned_potentials": {"cell_angstrom": [10.5, 10.5, 29.0], "elements": "Si O O O O O Si O O O O O Si Si O Si O O O Si O O O Si O Si Si Si O O Si Si O Si Si Si O O O Si Si O Si O O Si O O O O O Si O Si O O O O Si O Si O Si O O O O O O O O O O O O O O O Hf Hf O O O O O Hf Hf Hf Hf O O O O O O O Hf O Hf Hf O Hf O Hf Hf O O O O O Hf O O O O O O Hf O O O Hf O O Hf Hf O Hf O O Hf O Hf Hf O Hf O O O O O O Hf Hf O In O In Ge In O O O In Ge In O O O O O O O In O", "tags": "110111110011111110000100100001110110001000001000001010101010001011100111111222121221212111212211212222212221112112122112121111122212212211122211111111111111111111111", "positions_angstrom": [[0.289, 2.602, 11.25], [1.883, 2.914, 11.327], [5.498, 1.942, 7.676], [4.847, 6.83, 11.195], [4.184, 4.178, 11.026], [0.899, 7.165, 14.666], [1.903, 6.221, 9.114], [8.278, 4.759, 16.305], [8.62, 5.064, 6.576], [3.021, 6.167, 7.883], [10.105, 2.128, 12.601], [9.853, 3.99, 10.885], [6.07, 7.809, 10.816], [7.241, 1.641, 14.179], [7.384, 6.93, 11.106], [5.573, 7.872, 15.38], [5.995, 8.865, 16.573], [2.45, 4.68, 5.674], [6.457, 4.384, 7.905], [3.416, 8.642, 6.137], [3.221, 0.674, 7.316], [8.487, 5.613, 9.027], [1.993, 8.897, 6.933], [6.089, 3.212, 6.854], [0.088, 4.082, 14.433], [8.752, 9.887, 7.198], [2.376, 6.126, 6.368], [6.188, 8.374, 7.688], [5.011, 3.895, 5.85], [3.798, 1.782, 9.815], [4.282, 1.886, 14.008], [3.502, 2.704, 11.137], [9.232, 0.253, 5.899], [9.833, 5.321, 9.873], [8.766, 6.932, 11.972], [0.744, 7.982, 7.46], [3.233, 3.182, 7.669], [9.786, 8.64, 7.371], [1.119, 7.641, 8.986], [7.53, 5.58, 7.692], [8.826, 3.444, 6.478], [0.48, 1.343, 7.516], [0.002, 1.269, 5.957], [3.533, 9.895, 5.107], [2.505, 6.101, 10.565], [3.462, 3.5, 6.07], [7.404, 2.807, 6.006], [4.726, 8.61, 7.071], [8.807, 0.345, 8.518], [3.287, 2.171, 5.163], [0.968, 5.653, 19.825], [3.953, 1.818, 8.218], [8.72, 5.862, 13.148], [2.821, 0.724, 5.71], [3.242, 5.689, 13.027], [9.991, 2.781, 5.55], [4.17, 4.185, 17.948], [9.069, 2.975, 8.02], [3.743, 5.683, 11.51], [6.768, 6.92, 7.27], [9.789, 1.638, 8.577], [0.836, 6.633, 6.53], [2.116, 0.922, 15.871], [7.237, 9.408, 7.024], [7.908, 0.155, 13.67], [10.483, 1.649, 10.004], [0.685, 5.125, 8.99], [3.229, 7.18, 5.456], [1.272, 0.677, 5.196], [9.953, 6.556, 10.923], [4.3, 3.369, 14.633], [6.036, 8.385, 9.302], [0.31, 5.175, 16.949], [8.974, 5.308, 20.087], [8.911, 1.968, 20.298], [10.085, 5.414, 23.844], [2.028, 5.42, 23.883], [7.596, 3.671, 22.075], [4.555, 4.673, 16.075], [0.88, 0.164, 23.464], [8.436, 0.46, 18.3], [10.122, 3.663, 21.886], [2.029, 8.913, 23.883], [9.25, 9.118, 16.084], [4.83, 5.426, 23.825], [10.175, 0.146, 19.787], [3.46, 8.918, 22.349], [0.065, 3.721, 19.855], [2.112, 5.558, 18.067], [3.662, 8.784, 20.247], [4.831, 1.925, 23.826], [0.973, 7.477, 17.919], [10.122, 7.165, 21.887], [4.871, 7.17, 21.866], [3.495, 7.191, 18.224], [3.73, 2.249, 20.175], [8.713, 5.421, 22.371], [1.628, 3.638, 18.555], [8.712, 1.921, 22.371], [0.88, 7.166, 23.465], [7.598, 7.173, 22.075], [6.121, 0.174, 23.458], [4.83, 8.923, 23.823], [2.373, 9.025, 18.497], [0.882, 3.665, 23.466], [2.342, 0.166, 22.065], [4.87, 3.669, 21.87], [9.292, 3.272, 18.251], [0.98, 8.907, 20.014], [3.836, 5.357, 20.241], [6.122, 3.672, 23.458], [6.806, 3.41, 18.327], [6.24, 8.662, 19.33], [7.27, 5.423, 23.888], [1.04, 0.209, 18.329], [2.344, 3.669, 22.068], [10.085, 8.922, 23.843], [9.794, 3.531, 16.198], [6.235, 1.673, 19.814], [2.032, 1.915, 23.883], [8.429, 1.91, 15.31], [6.122, 7.173, 23.455], [6.25, 5.679, 19.208], [0.515, 1.418, 15.753], [4.876, 7.131, 19.712], [7.967, 5.158, 18.287], [0.734, 9.862, 13.858], [3.462, 1.918, 22.351], [7.273, 1.925, 23.893], [7.594, 0.175, 22.076], [5.094, 3.731, 19.686], [7.27, 8.924, 23.889], [3.46, 5.42, 22.351], [2.394, 1.747, 18.753], [2.342, 7.168, 22.064], [8.712, 8.924, 22.369], [8.974, 8.942, 20.185], [0.886, 1.862, 20.187], [3.011, 0.977, 14.484], [4.869, 0.171, 21.87], [10.09, 1.915, 23.839], [10.12, 0.162, 21.884], [10.236, 7.309, 19.718], [9.791, 0.085, 14.826], [6.793, 7.978, 14.27], [8.966, 3.878, 13.009], [4.191, 8.184, 14.619], [2.285, 8.724, 14.539], [7.757, 1.992, 18.936], [1.685, 5.321, 14.24], [2.768, 2.03, 16.805], [2.775, 5.412, 16.038], [7.227, 2.848, 13.15], [5.209, 10.396, 19.805], [7.315, 9.08, 13.069], [7.657, 8.992, 17.75], [4.141, 1.92, 12.393], [6.153, 9.152, 11.77], [8.765, 7.122, 18.041], [5.705, 1.209, 14.497], [8.875, 8.46, 12.553], [5.611, 6.297, 15.875], [2.216, 9.825, 16.327], [10.111, 7.151, 16.284], [3.66, 0.12, 18.495]]}, "structure_after_r2SCAN": {"cell_angstrom": [10.5, 10.5, 29.0], "elements": "Si O O O O O Si O O O O O Si Si O Si O O O Si O O O Si O Si Si Si O O Si Si O Si Si Si O O O Si Si O Si O O Si O O O O O Si O Si O O O O Si O Si O Si O O O O O O O O O O O O O O O Hf Hf O O O O O Hf Hf Hf Hf O O O O O O O Hf O Hf Hf O Hf O Hf Hf O O O O O Hf O O O O O O Hf O O O Hf O O Hf Hf O Hf O O Hf O Hf Hf O Hf O O O O O O Hf Hf O In O In Ge In O O O In Ge In O O O O O O O In O", "tags": "110111110011111110000100100001110110001000001000001010101010001011100111111222121221212111212211212222212221112112122112121111122212212211122211111111111111111111111", "positions_angstrom": [[0.293, 2.669, 11.277], [1.885, 2.968, 11.282], [5.498, 1.942, 7.676], [4.881, 6.936, 11.209], [4.147, 4.319, 10.924], [1.09, 7.728, 14.647], [1.917, 6.26, 9.127], [8.27, 5.245, 16.276], [8.62, 5.064, 6.576], [3.021, 6.167, 7.883], [10.174, 2.23, 12.69], [9.885, 4.078, 10.955], [6.093, 7.924, 10.83], [7.312, 1.964, 13.957], [7.417, 7.057, 11.099], [5.687, 8.261, 15.328], [6.071, 9.26, 16.526], [2.45, 4.68, 5.674], [6.457, 4.384, 7.905], [3.416, 8.642, 6.137], [3.221, 0.674, 7.316], [8.494, 5.616, 9.031], [1.993, 8.897, 6.933], [6.089, 3.212, 6.854], [0.168, 4.462, 14.379], [8.752, 9.887, 7.198], [2.376, 6.126, 6.368], [6.188, 8.374, 7.688], [5.011, 3.895, 5.85], [3.81, 1.837, 9.819], [4.411, 2.215, 13.977], [3.509, 2.833, 11.09], [9.232, 0.253, 5.899], [9.841, 5.378, 9.893], [8.809, 7.132, 11.935], [0.744, 7.982, 7.46], [3.233, 3.182, 7.669], [9.786, 8.64, 7.371], [1.116, 7.664, 8.981], [7.53, 5.58, 7.692], [8.826, 3.444, 6.478], [0.48, 1.343, 7.516], [0.002, 1.269, 5.957], [3.533, 9.895, 5.107], [2.514, 6.262, 10.582], [3.462, 3.5, 6.07], [7.404, 2.807, 6.006], [4.726, 8.61, 7.071], [8.807, 0.345, 8.518], [3.287, 2.171, 5.163], [1.046, 6.298, 19.761], [3.953, 1.818, 8.218], [8.806, 6.138, 13.175], [2.821, 0.724, 5.71], [3.278, 5.783, 13.022], [9.991, 2.781, 5.55], [4.308, 4.635, 17.932], [9.069, 2.975, 8.02], [3.758, 5.806, 11.502], [6.768, 6.92, 7.27], [9.789, 1.638, 8.577], [0.836, 6.633, 6.53], [2.199, 1.408, 15.868], [7.237, 9.408, 7.024], [7.986, 0.483, 13.461], [10.409, 1.719, 10.043], [0.707, 5.15, 9.035], [3.229, 7.18, 5.456], [1.272, 0.677, 5.196], [9.962, 6.654, 10.888], [4.521, 3.688, 14.608], [6.045, 8.441, 9.294], [0.307, 5.864, 16.793], [9.057, 5.969, 20.061], [9.013, 2.614, 20.28], [10.19, 6.058, 23.835], [2.133, 6.064, 23.874], [7.702, 4.316, 22.066], [4.589, 5.046, 16.028], [0.985, 0.808, 23.455], [8.507, 1.075, 18.287], [10.228, 4.307, 21.878], [2.135, 9.557, 23.874], [9.32, 9.788, 15.884], [4.935, 6.07, 23.816], [10.294, 0.782, 19.769], [3.566, 9.562, 22.34], [0.164, 4.364, 19.837], [2.101, 6.222, 17.956], [3.751, 9.409, 20.222], [4.937, 2.569, 23.818], [1.013, 8.12, 17.872], [10.227, 7.81, 21.878], [4.976, 7.814, 21.858], [3.532, 7.783, 18.206], [3.81, 2.888, 20.168], [8.818, 6.065, 22.362], [1.674, 4.291, 18.451], [8.818, 2.566, 22.362], [0.986, 7.81, 23.457], [7.704, 7.817, 22.067], [6.226, 0.818, 23.45], [4.935, 9.567, 23.814], [2.458, 9.652, 18.46], [0.987, 4.309, 23.457], [2.447, 0.81, 22.056], [4.975, 4.313, 21.862], [9.44, 3.943, 18.23], [1.06, 9.546, 19.97], [3.96, 5.983, 20.237], [6.228, 4.316, 23.449], [6.95, 4.027, 18.415], [6.317, 9.288, 19.265], [7.375, 6.067, 23.879], [1.14, 0.873, 18.294], [2.45, 4.313, 22.06], [10.191, 9.566, 23.834], [9.832, 4.142, 16.2], [6.311, 2.273, 19.858], [2.137, 2.559, 23.874], [8.492, 2.408, 15.039], [6.228, 7.817, 23.446], [6.333, 6.321, 19.151], [0.628, 1.868, 15.627], [4.948, 7.748, 19.682], [8.045, 5.803, 18.254], [0.931, 10.304, 13.685], [3.567, 2.562, 22.342], [7.378, 2.569, 23.884], [7.7, 0.819, 22.068], [5.196, 4.355, 19.694], [7.375, 9.569, 23.88], [3.566, 6.065, 22.342], [2.499, 2.423, 18.71], [2.447, 7.812, 22.055], [8.818, 9.568, 22.361], [9.067, 9.584, 20.176], [0.996, 2.514, 20.155], [3.144, 1.341, 14.51], [4.974, 0.816, 21.861], [10.195, 2.559, 23.831], [10.226, 0.806, 21.875], [10.292, 7.948, 19.691], [9.978, 0.696, 14.474], [6.971, 8.323, 14.286], [9.02, 4.132, 13.052], [4.361, 8.641, 14.496], [2.493, 9.289, 14.472], [7.815, 2.571, 18.975], [1.67, 5.83, 14.236], [2.832, 2.588, 16.728], [2.825, 5.818, 15.997], [7.276, 3.1, 12.838], [5.284, 11.008, 19.791], [7.419, 9.356, 12.992], [7.723, 9.62, 17.655], [4.208, 2.164, 12.372], [6.187, 9.288, 11.748], [8.84, 7.764, 17.971], [5.824, 1.492, 14.39], [8.938, 8.696, 12.403], [5.619, 6.691, 15.828], [2.311, 10.312, 16.336], [10.204, 7.907, 16.18], [3.739, 0.76, 18.475]]}, "run_times": ["melt and quench of 2 cells with the learned potential PET-MAD, 64 runs (165 atoms): 2,403 to 6,592 s each on 4 vCPUs (AMD EPYC, Intel Xeon).", "r²SCAN relaxation, 128 runs (165 atoms): 144 to 1,420 s each on 16 vCPUs (AMD EPYC, Intel Xeon).", "HSE06 single point, 4 runs (165 atoms): 436 to 690 s each on 16 vCPUs (AMD EPYC, Intel Xeon)."]}